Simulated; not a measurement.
{"formula": "Mg5Rh2", "space_group": "Ibam", "property": "optical response and colour of a metal", "method": {"name": "r²SCAN", "program": "dft", "known_error": "In our tests on 21 metals, its reflectance near 633 nm missed the measured one by 4 percentage points in the median, but by 19 to 28 in copper, TiN and AuAl₂, and in an earlier test by 38 in VN."}, "notes": ["The spectrum is that of independent particles, without local fields or spin–orbit coupling. The free electrons' damping isn't calculated, but taken as 0.1 eV. The transitions between bands are smeared by 0.1 eV, and their lifetimes, which would smooth peaks and dips, are left out.", "A reflectance is a flat surface's at normal incidence, and the colour is that of its mirror reflection in daylight. They and ε are means over polarisations. The film is free-standing and has that mean ε, and the sunlight is AM1.5G. The sphere is far smaller than the wavelength, and a value for a range is a mean over photon energy. The dip is the lowest clear local minimum from 390 to 750 nm, and its place is only rough.", "The lowest plasmon is taken as the first energy at which ε₁ rises through zero with an ε₂ under 2, or under 5 if that zero is sharp. The strongest peak of energy loss can lie far higher. Over 8 eV ε₁ often grazes zero, so the plasmon can be many eV wide, and another zero could have counted. Its energy hasn't been tested against measurement."], "structure": {"cell": {"a": 6.698, "b": 12.934, "c": 5.722}, "sites": [["Mg", "4a", 0, 0, 0.25], ["Mg", "8g", 0, 0.232, 0.25], ["Mg", "8j", 0.1541, 0.4177, 0], ["Rh", "8j", 0.2352, 0.6243, 0]], "relaxed_in": "r²SCAN", "starting_structure": "a calculated one from the Alexandria database"}, "values": {"unscreened_plasma_energy_of_free_electrons_eV": 4.97, "least_unscreened_plasma_energy_over_polarisations_eV": 4.65, "polarisation_of_plasmon_and_onset": "along a", "lowest_plasmon_eV": 12.11, "interband_onset_eV": null, "reflectance_percent": {"450 nm": 55, "550 nm": 67, "633 nm": 68, "650 nm": 68}, "permittivity_at_633_nm": {"ε1": -12, "ε2": 17}, "dip_in_reflectance": {"wavelength_nm": 420, "reflectance_percent": 52}, "interband_ε2": {"0.5 eV": 46, "0.75 eV": 38, "1 eV": 40, "1.25 eV": 33, "1.5 eV": 23, "2 eV": 16, "3 eV": 11, "5 eV": 2.6}, "plasmonic_quality_−ε1/ε2_at_633_nm": 0.73, "colour_CIELAB": {"L*": 85, "a*": -1, "b*": 10, "C*": 10}, "sunlight_absorbed_by_an_opaque_piece_percent": 31, "daylight_through_a_10_nm_film_percent": 30, "width_of_hyperbolic_range_eV": 0.0, "absorption_of_a_small_sphere_in_water_um2_per_um3": {"400 to 700 nm": 21, "700 to 1350 nm": 4.2}, "mean_interband_ε2_from_800_to_2500_nm": 35}, "ground_state": {"method": "r²SCAN", "program": "dft", "energy_above_hull_meV_per_atom": 49, "magnetic_order": "none"}, "notes_on_the_results": {"notes": ["The free electrons' plasma energy is 4.97 eV (5.3 along a, 4.9 along b and 4.7 along c). The plasmon is given for light polarised along a, where the crystal conducts best. With the transitions between bands, the lowest plasmon lies at 12.11 eV, where that polarisation's ε₁ rises through zero and ε₂, with the free electrons' part, is 1.0.", "For light polarised along a, the ε₂ of the transitions between bands is already over 1 at 0.3 eV, the lowest energy that is looked at, so no onset is given. A clear window, in which it stays under 1 just above the plasmon, is looked for only where the plasmon lies under 5 eV.", "At 633 nm, depending on the polarisation, it reflects 68% along a, 67% along b and 69% along c, a contrast of 3 points by the unrounded values.", "Between 0.5 and 5 eV, a small sphere of it in water absorbs with its most prominent peak at 4.87 eV, where its cross-section for each volume is 181 μm² per μm³ and ε is −3.2 + 2.6i for the polarisation that absorbs most. The sphere's plasmon needs ε₁ near −3.5 and a small ε₂.", "The remaining notes are on the crystal's structure and ground state.", "Another structure of this formula, a measured one (COD 1523603) in space group P6_3/mmc, lies 39 meV per atom below the crystal."]}, "run_times": {"this_property": ["r²SCAN single point with independent-particle optics (14 atoms, 240 k-points, 120-point k-mesh for the optics, 179 bands, k·p interpolation between the k-points): 3.2 min on 4 vCPUs (Intel Xeon)."]}}